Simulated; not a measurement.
{"formula": "TiPtSi", "space_group": "Pnma", "property": "surface energy and work function", "of": {"face": "(0 0 1)", "termination": "Ti, with Si at 0.37 Å beneath it as cut"}, "method": {"name": "r²SCAN on a slab", "program": "dft", "known_error": "In our r²SCAN tests, work functions were 0.2 eV too low on average and up to 0.7 (37 faces of 16 crystals), and five elements' mean surface energies within 21% of measurement; compounds' are untested."}, "notes": ["The surface stress is rough: in our test on one face of a metal, it went from 0.8 to 1.9 N/m with the mesh and the thickness.", "The cut breaks 24.9 Ti–Pt (2.91 to 2.98 Å), 16.6 Ti–Si (2.77 Å), 8.3 Pt–Si (2.39 Å) and 8.3 Ti–Ti (3.37 Å) bonds per nm², for the two new faces together.", "The slab is bare and stoichiometric. A learned potential (PET-OMat) chose its cut and starting positions, from which r²SCAN relaxed it. A reconstruction may have been missed, and no other thickness was tried.", "The values leave out spin–orbit coupling."], "caution": "The crystal's structure or ground state is in some doubt; see the notes after the results.", "values": {"surface_energy_J_per_m2": 2.45, "work_function_eV": 4.27, "tensile_surface_stress_averaged_over_directions_N_per_m": 3.3, "outer_atoms_move_out_from_slab_middle_A": {"Ti": -0.16}}, "structure": {"cell": {"a": 6.352, "b": 3.792, "c": 7.346}, "sites": [["Ti", "4c", 0.0267, 0.25, 0.1739], ["Pt", "4c", 0.1478, 0.25, 0.5657], ["Si", "4c", 0.258, 0.25, 0.8763]], "relaxed_in": "r²SCAN", "starting_structure": "a calculated one from the Materials Project", "slab": {"atoms": 24, "thickness_A": 14.7, "surface_cell": {"a": 3.79, "b": 6.35, "gamma": 90.0}}}, "ground_state": {"method": "r²SCAN", "program": "dft", "energy_above_hull_meV_per_atom": 0, "magnetic_order": "none"}, "notes_on_the_results": {"notes": ["Another cut of this face gives 2.42 J/m².", "The remaining notes are on the crystal's structure and ground state.", "The ground state's bands, in r²SCAN, touch or overlap only slightly, and that functional can close a real gap."]}, "run_times": {"this_property": ["The learned potential PET-OMat, first guess at the structure, which DFT may not use (12 atoms): 9 s on 4 vCPUs (Intel Xeon).", "The learned potential PET-OMat, screening and relaxations of candidate slabs, 3 runs (at most 112 atoms): from 45 s (1 face) to 3.8 min (13 faces) on 16 vCPUs, summing to 5.7 min.", "r²SCAN relaxation in a fixed cell (60 atoms, 20 k-points, cell with vacuum, 5 steps): 5 s on one H100 GPU.", "r²SCAN relaxation in a fixed cell (24 atoms, 50 k-points, cell with vacuum, 5 steps): 61 s on 4 vCPUs (Intel Xeon 6975P-C).", "r²SCAN single point, 2 runs (cell with vacuum): 17 s (24 atoms, 120 k-points) and 85 s (60 atoms, 48 k-points) on 16 vCPUs.", "r²SCAN single point, 2 runs (12 atoms): 30 s (1,320 k-points) and 1.7 min (1,296 k-points) on 4 vCPUs.", "r²SCAN relaxation in a fixed cell, 2 runs (24 atoms, 60 k-points, cell with vacuum, 5 steps): 29 to 31 s each on 16 vCPUs (AMD EPYC).", "r²SCAN single point, 3 runs: from 11 s (12 atoms, 1,215 k-points) to 28 s (24 atoms, 135 k-points, cell with vacuum) on 16 vCPUs (AMD EPYC), summing to 59 s.", "Together these used 2.7 vCPU-hours and 5 s of an H100.", "These runs were for 4 cuts of its faces together."]}}